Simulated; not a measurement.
{"formula": "Mg2Ge", "space_group": "P-62m", "property": "relaxed structure and formation energy", "method": {"name": "r²SCAN", "program": "dft", "known_error": "On alloys and other crystals with few anions or none in our tests, it missed measured formation enthalpies by 0.05 eV per atom and volumes by 1.5% on average. Its competing phases and elements may have used one too. Put on one zero, their energies agreed within 0.13 meV per atom in nine of ten, but about one magnetic run in fifty ended in another state."}, "notes": ["A learned potential took the relaxation's first steps, and DFT finished it. No distortion of lower symmetry was looked for, except any that an order of spins or orbitals brings, so the crystal may be unstable against one.", "The hull is built from a list of measured and predicted phases of these elements, in the same method. Most of those were relaxed by a learned potential and then loosely by DFT, which in a few left the potential's cell as it was.", "The states at the Fermi level are averaged over about 0.1 eV.", "A label such as Mg1 counts that element's sites, in the structure's order.", "The formation energy is relative to hcp Mg and diamond Ge."], "structure": {"cell": {"a": 7.073, "c": 4.128}, "sites": [["Mg", "3f", 0.4064, 0, 0], ["Mg", "3g", 0.7437, 0, 0.5], ["Ge", "1a", 0, 0, 0], ["Ge", "2d", "1/3", "2/3", 0.5]], "relaxed_in": "r²SCAN", "before_relaxation": {"source": "a calculated one from the Alexandria database", "space_group": "P-62m", "cell": {"a": 7.173, "c": 4.104}, "sites": [["Mg", "3f", 0.4047, 0, 0], ["Mg", "3g", 0.7431, 0, 0.5], ["Ge", "1a", 0, 0, 0], ["Ge", "2d", "1/3", "2/3", 0.5]]}}, "values": {"formation_energy_eV_per_atom": -0.25, "energy_above_hull_meV_per_atom": 101, "cohesive_energy_eV_per_atom": 2.68, "band_gap_eV": 0.0, "states_at_fermi_level_per_eV_per_atom": 0.15, "unenhanced_sommerfeld_coefficient_mJ_per_K2_per_mol_of_atoms": 0.35, "density_g_per_cm3": 3.38, "volume_Å3_per_atom": 19.87, "magnetic_order": "none", "dimensions_of_bonding": 3, "is_polar": false, "nearest_neighbours_Å": {"Mg–Ge": 2.67}, "neighbours": {"Mg1": "5 Ge (1 at 2.87 and 4 at 2.98 Å) and 6 Mg (2 at 3.15 and 4 at 3.26 Å)", "Mg2": "4 Ge (2 at 2.67 and 2 at 2.75 Å) and 8 Mg (2 at 3.14, 2 at 3.15 and 4 at 3.26 Å)", "Ge1": "9 Mg (6 at 2.75 and 3 at 2.87 Å) [tricapped trigonal prism]", "Ge2": "9 Mg (3 at 2.67 and 6 at 2.98 Å) [tricapped trigonal prism]"}, "lowest_mixture_of_other_formulas": [{"formula": "Mg9Ge5", "space_group": "P6_3/m", "share_of_atoms": 0.933, "formation_energy_eV_per_atom": -0.268, "structure_is_by_analogy": true}, {"formula": "Mg", "share_of_atoms": 0.067}], "energy_above_that_mixture_meV_per_atom": 0}, "measured": ["Measured on Mg2Ge (cubic, Fm-3m): band gap 0.55 eV.", "Measured on Mg2Ge (Fm-3m): band gap 0.55 eV (polycrystal, thermal gap, extrapolated to 0 K).", "Measured on Mg2Ge (antifluorite, Fm-3m): band gap 0.54 eV (298 K, indirect).", "Measured on Mg2Ge (antifluorite, Fm-3m): density 3.08 g/cm³.", "Measured on Mg2Ge (cubic, Fm-3m): density 3.09 g/cm³.", "Measured on Mg2Ge (Fm-3m): formation enthalpy -115 kJ/mol.", "Measured on Mg2Ge (CaF2 type (C1), Fm-3m): formation enthalpy -115 kJ/mol (298 K).", "Measured on Mg2Ge (Fm-3m): formation enthalpy -120 kJ/mol (most negative of the published measurements)."], "notes_on_the_results": {"notes": ["The crystal lies 101 meV per atom above another structure of this formula, a measured one (COD 9009014) in space group Fm-3m. That structure has a formation energy of −0.351 eV per atom and 21.5 Å³ per atom, and is listed with 3 atoms in its primitive cell. On its own mesh of k-points, that structure's gap is 0.4 eV in r²SCAN (a full calculation, which looks between those k-points, may find it up to 1 eV narrower, or closed).", "No moments survive from a start with parallel spins.", "Its electrons could fill whole bands, but these overlap the next by at least 1.36 eV."]}, "run_times": {"relaxation_and_ground_state": ["The learned potential PET-MAD, first guess at the structure, which DFT may not use (9 atoms): 10 s on 4 vCPUs (Intel Xeon).", "r²SCAN single point, 4 runs (9 atoms): from 9 s (225 k-points, light settings) to 25 s (588 k-points) on 4 vCPUs (AMD EPYC), summing to 63 s.", "r²SCAN relaxation (9 atoms, 243 k-points, 5 steps): 27 s on 4 vCPUs (AMD EPYC).", "r²SCAN single point with band energies (9 atoms, 360 k-points, bands at 134 k-points): 10 s on 16 vCPUs (AMD EPYC).", "Together these used 9.3 vCPU-minutes."]}}